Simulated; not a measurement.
{"series": "2 F at the O vacancy of amorphous InGaZn₄O₇ in a stack of amorphous Al₂O₃ on amorphous InGaZn₄O₇, by its depth at interface 1, amorphous InGaZn₄O₇ under amorphous Al₂O₃", "what_changes": "its depth, and with it the local bonds and strain, which differ from site to site", "about": "These values are gathered from the members' own records, and the series may have further members that aren't given here. A pair of members is compared in the methods that have both. The methods disagree on it if two put it in opposite orders, each by more than any stated margin, and it's otherwise too close to tell if one is within that margin. Signs are counted likewise. A percentage is null where the mean size is within the margin. Agreement between methods doesn't show that they're right.", "quantities": [{"quantity": "the binding energy against the free atoms or radicals, in eV, with the Fermi level at mid-gap in amorphous InGaZn₄O₇", "methods_and_checks": ["Plane-wave PAW DFT, with waves that fade out about a cutoff of 510 eV and end at 561, the one k-point (¼, ¼, ¼) and 0.01 eV of Gaussian smearing. The meta-GGA r²SCAN and the screened hybrid HSE06 each relaxed all the atoms, at a fixed lattice. The learned potential PET-MAD proposed the forms. Each defect is in its lowest held charge, and a group such as OH is whole unless a note says otherwise. A layer's band edges are calculated apart, in the same functional on a k-mesh, and lined up by the potential at its inner atoms. They are the bulk material's, and lack a thin layer's confinement, though a monolayer's are those of the lone sheet. A crystal's have r²SCAN's shift from spin–orbit coupling, which nothing else has, and a glass's lie in the tails of its bands. Against 10 measured activation energies of H₂'s reaction with dangling bonds and of the H's loss, with zero-point terms, HSE06 was 0.35 eV off on average (16% of their size). That missed our marks, but beat predicting no change between like cases. The others' mean misses were: HISS 0.36 eV (17%), r²SCAN 0.39 eV (18%). At the Si and Ge of a channel, its barriers counted from H₂ in the gas were on average 0.33 eV too low (21%), and its energies to free an H atom 0.48 eV too high (18%). Some of the measured barriers count from H₂ dissolved in the oxide, which could move that first error by 0.1 eV (6%) either way. Those are all in Si, SiGe, SiC or SiO₂, and no other material's, passivant's or step's energy was checked. r²SCAN's anharmonic X–H stretches were on average 2.6% from 12 measured ones, some of them on free surfaces. That failed our check, as it did no better between like cases than predicting no change. Against 10 measured levels of dangling bonds at Si and SiC under SiO₂, HSE06 was 0.58 eV off on average (28% of the gap). That failed our check, as it did no better between like cases than predicting no change. On Si its +1/0 levels were on average 0.31 eV too low (28%), and its 0/−1 levels 0.13 eV too high (12%). On SiC those of a C adatom over a second-layer C, which may not be the measured centre, were 2.01 eV too high (62%). Against 46 measured levels of main-group defects in bulk crystals, placed in the middle of such stacks' channels, HSE06 gave a value for 43, and was 0.13 eV off on average (7% of the gap). That missed our marks, but beat predicting no change between like cases. Against 24 measured levels of transition metals placed likewise, HSE06 was 0.18 eV off on average (13% of the gap). That passed our check. Against 9 measured levels in insulators, which are less surely assigned, HSE06 gave a value for 7, and was 0.54 eV off on average (8% of the insulator's calculated gap), mostly too low. That missed our marks, but beat predicting no change between like cases. Against 36 measured valence offsets at insulators, HSE06 was 0.73 eV off on average (36% of their size), mostly too low. That missed our marks, but beat predicting no change between like cases. HSE06's isotropic hyperfine couplings were a median of 22% from 9 measured ones. That missed our marks, but beat predicting no change between like cases."], "members": [{"member": "at a depth of -0.2 Å (O215, which was bonded to two Zn, one Al and one Ga)", "note": "At mid-gap HSE06 has the charge +2 when bare, and 0 with the passivant. Bare: In r²SCAN charge +2 lies 0.18 eV lower, by its relaxation alone, once the defect has moved to a site nearby, which isn't counted here. Bare: In r²SCAN charge +1 lies 0.44 eV lower, by its relaxation alone, once the defect has moved to a site nearby, which isn't counted here. With the passivant: In charge 0 the atoms ended in different forms in HSE06 and r²SCAN, so part of their difference is one of structure. With the passivant: In HSE06's charge +2 the stack's own anions have bonded to each other (O216–O228), which takes two holes. A level that makes such a bond may be the stack's own, and the search reaches it beside only some defects.", "HSE06": 6.78, "HISS": 7.23, "r²SCAN": 7.99}, {"member": "at a depth of 1.0 Å (O248, which was bonded to two Ga, one Al and one Zn)", "note": "At mid-gap HSE06 has the charge +2 when bare, and 0 with the passivant. Bare: In charge +1 and 0 the atoms ended in different forms in HSE06 and r²SCAN, so part of their difference is one of structure.", "HSE06": 6.61, "HISS": 6.77, "r²SCAN": 7.89}, {"member": "at a depth of 2.2 Å (O123, which was bonded to four Zn)", "note": "At mid-gap HSE06 has the charge +2 when bare, and 0 with the passivant.", "HSE06": 7.64, "HISS": 7.94, "r²SCAN": 8.85}, {"member": "at a depth of 6.4 Å (O90, which was bonded to two Zn, one Ga and one In)", "note": "At mid-gap HSE06 has the charge +2 when bare, and 0 with the passivant. Bare: In charge +2 and +1 the atoms ended in different forms in HSE06 and r²SCAN, so part of their difference is one of structure.", "HSE06": 7.29, "HISS": 7.57, "r²SCAN": 8.5}], "agreement": {"margin": 0.05, "all methods": {"on_each_member's_sign": {"agree": 4, "disagree": 0}, "on_each_pair's_order": {"agree": 6, "disagree": 0}}, "HISS against HSE06": {"on_each_member's_sign": {"agree": 4, "disagree": 0}, "on_each_pair's_order": {"agree": 6, "disagree": 0}, "mean_difference": 0.298, "mean_absolute_difference_as_percent_of_the_mean_size": 4.2, "mean_absolute_difference_in_changes_between_members_as_percent_of_their_mean_size": 24.7}, "r²SCAN against HSE06": {"on_each_member's_sign": {"agree": 4, "disagree": 0}, "on_each_pair's_order": {"agree": 6, "disagree": 0}, "mean_difference": 1.23, "mean_absolute_difference_as_percent_of_the_mean_size": 17.3, "mean_absolute_difference_in_changes_between_members_as_percent_of_their_mean_size": 5.8}}}, {"quantity": "the energy that passivation takes up, in eV, with atoms exchanged with their elements and the Fermi level at mid-gap in amorphous InGaZn₄O₇", "methods_and_checks": ["Plane-wave PAW DFT, with waves that fade out about a cutoff of 510 eV and end at 561, the one k-point (¼, ¼, ¼) and 0.01 eV of Gaussian smearing. The meta-GGA r²SCAN and the screened hybrid HSE06 each relaxed all the atoms, at a fixed lattice. The learned potential PET-MAD proposed the forms. Each defect is in its lowest held charge, and a group such as OH is whole unless a note says otherwise. A layer's band edges are calculated apart, in the same functional on a k-mesh, and lined up by the potential at its inner atoms. They are the bulk material's, and lack a thin layer's confinement, though a monolayer's are those of the lone sheet. A crystal's have r²SCAN's shift from spin–orbit coupling, which nothing else has, and a glass's lie in the tails of its bands. Against 10 measured activation energies of H₂'s reaction with dangling bonds and of the H's loss, with zero-point terms, HSE06 was 0.35 eV off on average (16% of their size). That missed our marks, but beat predicting no change between like cases. The others' mean misses were: HISS 0.36 eV (17%), r²SCAN 0.39 eV (18%). At the Si and Ge of a channel, its barriers counted from H₂ in the gas were on average 0.33 eV too low (21%), and its energies to free an H atom 0.48 eV too high (18%). Some of the measured barriers count from H₂ dissolved in the oxide, which could move that first error by 0.1 eV (6%) either way. Those are all in Si, SiGe, SiC or SiO₂, and no other material's, passivant's or step's energy was checked. r²SCAN's anharmonic X–H stretches were on average 2.6% from 12 measured ones, some of them on free surfaces. That failed our check, as it did no better between like cases than predicting no change. Against 10 measured levels of dangling bonds at Si and SiC under SiO₂, HSE06 was 0.58 eV off on average (28% of the gap). That failed our check, as it did no better between like cases than predicting no change. On Si its +1/0 levels were on average 0.31 eV too low (28%), and its 0/−1 levels 0.13 eV too high (12%). On SiC those of a C adatom over a second-layer C, which may not be the measured centre, were 2.01 eV too high (62%). Against 46 measured levels of main-group defects in bulk crystals, placed in the middle of such stacks' channels, HSE06 gave a value for 43, and was 0.13 eV off on average (7% of the gap). That missed our marks, but beat predicting no change between like cases. Against 24 measured levels of transition metals placed likewise, HSE06 was 0.18 eV off on average (13% of the gap). That passed our check. Against 9 measured levels in insulators, which are less surely assigned, HSE06 gave a value for 7, and was 0.54 eV off on average (8% of the insulator's calculated gap), mostly too low. That missed our marks, but beat predicting no change between like cases. Against 36 measured valence offsets at insulators, HSE06 was 0.73 eV off on average (36% of their size), mostly too low. That missed our marks, but beat predicting no change between like cases. HSE06's isotropic hyperfine couplings were a median of 22% from 9 measured ones. That missed our marks, but beat predicting no change between like cases."], "members": [{"member": "at a depth of -0.2 Å (O215, which was bonded to two Zn, one Al and one Ga)", "note": "At mid-gap HSE06 has the charge +2 when bare, and 0 with the passivant. Bare: In r²SCAN charge +2 lies 0.18 eV lower, by its relaxation alone, once the defect has moved to a site nearby, which isn't counted here. Bare: In r²SCAN charge +1 lies 0.44 eV lower, by its relaxation alone, once the defect has moved to a site nearby, which isn't counted here. With the passivant: In charge 0 the atoms ended in different forms in HSE06 and r²SCAN, so part of their difference is one of structure. With the passivant: In HSE06's charge +2 the stack's own anions have bonded to each other (O216–O228), which takes two holes. A level that makes such a bond may be the stack's own, and the search reaches it beside only some defects.", "HSE06": -5.23, "HISS": -5.93, "r²SCAN": -6.28}, {"member": "at a depth of 1.0 Å (O248, which was bonded to two Ga, one Al and one Zn)", "note": "At mid-gap HSE06 has the charge +2 when bare, and 0 with the passivant. Bare: In charge +1 and 0 the atoms ended in different forms in HSE06 and r²SCAN, so part of their difference is one of structure.", "HSE06": -5.06, "HISS": -5.48, "r²SCAN": -6.18}, {"member": "at a depth of 2.2 Å (O123, which was bonded to four Zn)", "note": "At mid-gap HSE06 has the charge +2 when bare, and 0 with the passivant.", "HSE06": -6.09, "HISS": -6.64, "r²SCAN": -7.14}, {"member": "at a depth of 6.4 Å (O90, which was bonded to two Zn, one Ga and one In)", "note": "At mid-gap HSE06 has the charge +2 when bare, and 0 with the passivant. Bare: In charge +2 and +1 the atoms ended in different forms in HSE06 and r²SCAN, so part of their difference is one of structure.", "HSE06": -5.73, "HISS": -6.27, "r²SCAN": -6.79}], "agreement": {"margin": 0.05, "all methods": {"on_each_member's_sign": {"agree": 4, "disagree": 0}, "on_each_pair's_order": {"agree": 6, "disagree": 0}}, "HISS against HSE06": {"on_each_member's_sign": {"agree": 4, "disagree": 0}, "on_each_pair's_order": {"agree": 6, "disagree": 0}, "mean_difference": -0.552, "mean_absolute_difference_as_percent_of_the_mean_size": 10.0, "mean_absolute_difference_in_changes_between_members_as_percent_of_their_mean_size": 23.7}, "r²SCAN against HSE06": {"on_each_member's_sign": {"agree": 4, "disagree": 0}, "on_each_pair's_order": {"agree": 6, "disagree": 0}, "mean_difference": -1.07, "mean_absolute_difference_as_percent_of_the_mean_size": 19.4, "mean_absolute_difference_in_changes_between_members_as_percent_of_their_mean_size": 6.1}}}]}